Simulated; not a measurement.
{"formula": "FeAsS", "space_group": "P2_1/c", "property": "point defect", "of": {"defect": "interstitial H"}, "method": {"name": "DD-RSH-CAM supercell at one k-point, with the atoms held where r²SCAN left them after a search in PBEsol, and corrected for its size", "program": "VASP 6.6.1, with our DFT code for the band gap and the permittivities, and pydefect 0.10.1 for the correction"}, "notes": ["Charges from +1 to −1 were calculated, in a supercell of 72 atoms whose images lie 10.7 Å apart. There, at one mean-value k-point, away from Γ, VASP relaxed 14 defect structures with PBEsol, and then, with r²SCAN, the best at each charge that the defect held. A relaxation stops, often at its first step in the second functional, once it is predicted to gain under 4 meV more in the first or 8 meV in the second, and that gain is counted. One that runs out of steps may have up to 50 meV left. The size correction (after Kumagai and Oba) uses a static permittivity of 29 to 33 by axis.", "VASP then ran DD-RSH-CAM on three of the defect's structures and on the perfect cell, with the atoms held. Those are the states that were stable in r²SCAN or might become so, and the hybrid hasn't tested any other charge. The valence-band top is the perfect cell's highest level, moved by r²SCAN's step from its k-point to the true top, and the gap of 0.7 eV is DD-RSH-CAM's by our DFT code. DD-RSH-CAM's share of exact exchange falls from 100% at short range to 5% at long range, which is the inverse of the crystal's electronic permittivity, and is half way between at 0.3 Å. Where a band edge is made of d levels whose shell isn't full, DD-RSH-CAM's gap can be far too wide: by 1 to 3 eV in the monoxides from MnO to NiO (Liu et al., 2020, J. Phys.: Condens. Matter 32, 015502). In our tests it is 0.7 eV too wide in TiO₂, whose shell is empty, and in LiCoO₂, whose cobalt has no moment, it is 6.5 eV where HSE06 gives 4.2.", "Only its likeliest places were calculated, so a lower one may have been missed."], "caution": "Some of these results are doubtful; see the notes after them.", "structure": {"cell": {"a": 5.697, "b": 5.643, "c": 5.714, "beta": 111.72}, "sites": [["Fe", "4e", 0.2126, 0.0087, 0.2038], ["As", "4e", 0.3527, 0.6304, 0.1288], ["S", "4e", 0.1523, 0.1304, 0.8225]], "relaxed_in": "r²SCAN", "starting_structure": "a measured one from the Crystallography Open Database"}, "values": {}, "ground_state": {"method": "r²SCAN", "program": "our DFT code", "energy_above_hull_meV_per_atom": 5, "magnetic_order": "none"}, "notes_on_the_results": {"notes": ["Its levels in DD-RSH-CAM aren't settled, since not every run finished soundly.", "Counting from the valence-band top, the study from r²SCAN's energies, in HSE06's gap of 1.3 eV, has (+1/0) at 1.10 eV. That puts (+1/0) 0.18 eV below HSE06's conduction-band bottom.", "These further numbers aren't settled. By DD-RSH-CAM's own states, at +1 and −1, (+1/−1) lies 0.01 eV below the conduction-band bottom.", "The remaining notes are on the crystal's structure and ground state.", "At its size, the gap in r²SCAN is typically 20 to 40% too narrow, by our tests, and can be under half the real one."], "on_the_method": {"known_error": "This sort of defect wasn't checked systematically, but donors' levels deeper than 0.1 eV were 0.4 eV from measured ones on average, and anion vacancies' 0.2 eV."}}, "run_times": {"this_property": ["Our DFT code, r²SCAN DFPT permittivity and Born charges with their ground state (12 atoms, 150 k-points, further k-points of its own for the field's response): 33 s on 16 vCPUs (AMD EPYC).", "Our DFT code, RPA@r²SCAN dielectric matrix at one q-point with its ground state (12 atoms, 4 k-points, 712 empty bands, 150 eV screening cutoff): 17 s on 16 vCPUs (AMD EPYC).", "Our DFT code, DD-RSH-CAM single point, 2 runs (12 atoms, 96 k-points): 2.7 to 3.1 min each on 16 vCPUs (AMD EPYC).", "Our DFT code, DD-RSH-CAM's screened stand-in single point with band energies (12 atoms, 96 k-points, bands at 7 k-points): 4.7 min on 16 vCPUs (AMD EPYC).", "Our DFT code, r²SCAN single point (12 atoms, 48 k-points): 8 s on 4 vCPUs (AMD EPYC).", "Our DFT code, HSE06 single point with band energies (12 atoms, 96 k-points, bands at 7 k-points): 3.3 min on 16 vCPUs (AMD EPYC).", "Our DFT code, HSE06 single point (12 atoms, 96 k-points): 1.8 min on 16 vCPUs (AMD EPYC).", "Our DFT code, r²SCAN single point with band energies (12 atoms, 5×5×5 k-mesh, bands at 4 k-points): 16 s on 4 vCPUs (AMD EPYC).", "Our DFT code, r²SCAN DFPT Γ-point phonons, permittivity and Born charges with their ground state (12 atoms, 150 k-points, further k-points of its own for the field's response): 57 s on 16 vCPUs (AMD EPYC).", "pydefect, finite-size charge corrections, 16 runs: 2 to 3 s each on 4 vCPUs (AMD EPYC), summing to 36 s.", "Its runs, timed or not, include those on the perfect crystal, and the semilocal search for the defect's structures."]}}